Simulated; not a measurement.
{"formula": "Zr2InS", "space_group": "R3m", "property": "optical response and colour of a metal", "method": {"name": "r²SCAN", "program": "dft", "known_error": "In our tests on 21 metals, its reflectance near 633 nm missed the measured one by 4 percentage points in the median, but by 19 to 28 in copper, TiN and AuAl₂, and in an earlier test by 38 in VN."}, "notes": ["The spectrum is that of independent particles, without local fields or spin–orbit coupling. The free electrons' damping isn't calculated, but taken as 0.1 eV. The transitions between bands are smeared by 0.1 eV, and their lifetimes, which would smooth peaks and dips, are left out.", "A reflectance is a flat surface's at normal incidence, and the colour is that of its mirror reflection in daylight. They and ε are means over polarisations. The film is free-standing and has that mean ε, and the sunlight is AM1.5G. The sphere is far smaller than the wavelength, and a value for a range is a mean over photon energy.", "The lowest plasmon is taken as the first energy at which ε₁ rises through zero with an ε₂ under 2, or under 5 if that zero is sharp. The strongest peak of energy loss can lie far higher. Over 8 eV ε₁ often grazes zero, so the plasmon can be many eV wide, and another zero could have counted. Its energy hasn't been tested against measurement."], "values": {"unscreened_plasma_energy_of_free_electrons_eV": 3.56, "least_unscreened_plasma_energy_over_polarisations_eV": 2.19, "polarisation_of_plasmon_and_onset": "across c", "lowest_plasmon_eV": 14.78, "interband_onset_eV": null, "reflectance_percent": {"450 nm": 52, "550 nm": 55, "633 nm": 55, "650 nm": 55}, "permittivity_at_633_nm": {"ε1": 3.1, "ε2": 24}, "interband_ε2": {"0.5 eV": 24, "0.75 eV": 24, "1 eV": 41, "1.25 eV": 32, "1.5 eV": 25, "2 eV": 24, "3 eV": 15, "5 eV": 10}, "colour_CIELAB": {"L*": 79, "a*": 0, "b*": 2, "C*": 2}, "sunlight_absorbed_by_an_opaque_piece_percent": 44, "daylight_through_a_10_nm_film_percent": 21, "width_of_hyperbolic_range_eV": 0.0, "absorption_of_a_small_sphere_in_water_um2_per_um3": {"400 to 700 nm": 14, "700 to 1350 nm": 4.5}, "mean_interband_ε2_from_800_to_2500_nm": 30}, "structure": {"cell": {"a": 3.545, "c": 22.965}, "sites": [["Zr", "3a", 0, 0, 0], ["Zr", "3a", 0, 0, 0.2045], ["In", "3a", 0, 0, 0.4346], ["S", "3a", 0, 0, 0.6022]], "relaxed_in": "r²SCAN", "starting_structure": "a calculated one from the Alexandria database"}, "ground_state": {"method": "r²SCAN", "program": "dft", "energy_above_hull_meV_per_atom": 114, "magnetic_order": "none"}, "notes_on_the_results": {"notes": ["The free electrons' plasma energy is 3.56 eV (4.1 across c and 2.2 along c). The plasmon is given for light polarised across c, where the crystal conducts best. That polarisation's ε₁ first rises through zero at 0.69 eV, but with an ε₂ of 25 that is too damped to count as a plasmon. The lowest zero that is sharp, or has little loss, is the plasmon at 14.78 eV.", "Up to 8 eV, the mean ε₂ of the transitions between bands has a local peak of 40 at 1.0 eV. For light polarised across c, the ε₂ of the transitions between bands is already over 1 at 0.3 eV, the lowest energy that is looked at, so no onset is given. A clear window, in which it stays under 1 just above the plasmon, is looked for only where the plasmon lies under 5 eV.", "At 633 nm, depending on the polarisation, it reflects 56% across c and 53% along c, a contrast of 3 points.", "The absorption of a small sphere of it in water has no strong, clear peak between 0.5 and 5 eV, but rises to 50 μm² per μm³ by 5 eV. The sphere's plasmon needs ε₁ near −3.5 and a small ε₂.", "From 3.73 eV to 4.55 eV, ε₁ is negative for one polarisation and positive for another, and that is the widest of several such stretches. But to count as hyperbolic it has to be larger in size than ε₂ in both, and no such range is 0.05 eV wide. Within that stretch it comes nearest at 4.00 eV, where ε is −2.7 + 9.5i across c and 1.4 + 9.9i along c."]}, "run_times": {"this_property": ["r²SCAN single point with independent-particle optics (4 atoms, 800 k-points, 57 bands, k·p interpolation between the k-points): 76 s on 4 vCPUs (Intel Xeon)."]}}